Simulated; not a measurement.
{"formula": "Cd(HF)(AsF6)2", "space_group": "P2_1/c", "property": "band gap", "method": {"name": "HSE06, without phonons or spin–orbit coupling, but for the values that name the coupling", "program": "dft"}, "notes": ["HSE06's band edges were sought on its k-mesh, at points where the ground state's bands lie at or near their edges, and where its own levels pointed to a narrower gap. So a place that symmetry doesn't fix is usually taken from those bands, and is only rough.", "Coordinates of k are in the reciprocal axes of the conventional cell."], "values": {"band_gap_eV": 6.99, "gap_type": "indirect, but nearly direct", "valence_top_at": "near k = (0.29, 0, −0.28)", "conduction_bottom_at": "Γ", "least_direct_gap_eV": 7.01, "least_direct_gap_at": "Γ", "band_gap_with_spin_orbit_eV": 6.99}, "structure": {"cell": {"a": 9.411, "b": 9.345, "c": 10.562, "beta": 104.02}, "sites": [["Cd", "4e", 0.2571, 0.1718, 0.0111], ["As", "4e", 0.0036, 0.6252, 0.2986], ["As", "4e", 0.4919, 0.6667, 0.6766], ["H", "4e", 0.1876, 0.036, 0.5941], ["F", "4e", 0.0476, 0.2249, 0.0756], ["F", "4e", 0.0487, 0.5252, 0.176], ["F", "4e", 0.1054, 0.2588, 0.8166], ["F", "4e", 0.1063, 0.5118, 0.4203], ["F", "4e", 0.1485, 0.0214, 0.2054], ["F", "4e", 0.1502, 0.7341, 0.3126], ["F", "4e", 0.2402, 0.0773, 0.5381], ["F", "4e", 0.3452, 0.723, 0.1569], ["F", "4e", 0.3497, 0.0654, 0.8178], ["F", "4e", 0.3896, 0.5407, 0.5676], ["F", "4e", 0.3954, 0.2069, 0.2201], ["F", "4e", 0.4582, 0.5799, 0.807], ["F", "4e", 0.4621, 0.253, 0.9587]], "relaxed_in": "r²SCAN", "starting_structure": "a measured one from the Crystallography Open Database"}, "ground_state": {"method": "r²SCAN", "program": "dft", "energy_above_hull_meV_per_atom": 0, "band_gap_eV": 5.43, "magnetic_order": "none"}, "notes_on_the_results": {"notes": ["At their nearest, the two edges' k-points lie 0.23 Å⁻¹ apart.", "Spin–orbit coupling doesn't change the gap in r²SCAN on this structure, and so is taken not to change HSE06's."], "on_the_method": {"known_error": "In our tests on 19 halides to which it gave over 6 eV, HSE06 was 2 eV narrower than the measured gap on average."}}, "run_times": {"this_property": ["HSE06 single point with band energies (68 atoms, 6 k-points, bands at 7 k-points): 2.0 min on 32 vCPUs (Intel Xeon).", "r²SCAN+SOC single point with band energies (68 atoms, 12 k-points, with a search for the band edges over many further k-points): 1.8 min on 16 vCPUs (Intel Xeon).", "Together these used 93 vCPU-minutes.", "Of these, the runs added for a study of the band edges with spin–orbit coupling (methods run: r²SCAN+SOC) used 29 vCPU-minutes.", "A calculation may also rest on runs that weren't added for it."]}}